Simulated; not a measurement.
{"property": "hyperfine couplings of a paramagnetic defect, as ESR and ENDOR would see them", "host": "monoclinic HfO₂", "formula": "HfO2", "defect": "C on a site of O next to F on a site of O", "symbol": "C_O–F_O", "charge": 0, "spin_S": "1/2", "lies_on": "site 1 of O's 2 kinds (4 Hf at a mean 2.20 Å in the crystal) and site 2 of O's 2 kinds (3 Hf at a mean 2.08 Å in the crystal)", "method": "Every coupling is calculated by DFT, and not measured, in the plane-wave PAW program VASP 6.6.1 (a patched build), with the tensors as in Szász, Hornos, Marsman and Gali (Phys. Rev. B 88, 075202). Each is under its method's name: the screened hybrid HSE06; DD-PBE0, an unscreened hybrid with a share of 1/ε∞ = 0.22 of exact exchange (with ε∞ from r²SCAN in our DFT code); the meta-GGA r²SCAN; or the GGA PBEsol. With less exact exchange a trapped carrier tends to spread further. The cell has 144 sites, on r²SCAN's lattice from our DFT code, with the Γ point alone, a cutoff of 400 eV and the PAW files C, F, Hf_sv and O. The starting structure and the spin came from an earlier search over sites, shapes and spins, in r²SCAN and HSE06 in our DFT code. HSE06 relaxed it at that spin, aiming at forces under 0.05 eV/Å. Each method was then made self-consistent at that one structure and spin, from HSE06's orbitals. The contact term includes VASP's perturbative term for the core's polarisation at C, F and O, which VASP finds with a GGA's potential in every method. It leaves out the frozen core's polarisation at Hf. No quadrupole coupling is given for Hf, as the field gradient there depends too much on the PAW file or on spin–orbit coupling. The calculation is scalar-relativistic, with no spin–orbit coupling, and so has no g shift and no orbital term. It has no vibrations either. Nuclear spins, moments and abundances are from EasySpin's table, after Stone (IAEA INDC(NDS)-0658 and 0650).", "lab_check": "For nuclei other than transition-metal guests' own, the method passed its check against 73 measured couplings of 45 centres: HSE06's median error in a coupling's size was 7%, with 65 within 30%. DD-PBE0's was 7%, r²SCAN's 10% and PBEsol's 19%. HSE06's median error in 16 measured quadrupole couplings' sizes was 8%, and 58 of 71 centres had the point group of their source's model. Signs weren't checked, and many of the measured values were read from abstracts or from others' tables. Another 8 measured centres have no finished calculation.", "known_error": "In tests in HSE06 on a few centres, the largest coupling of the atom with the most spin changed by up to 7% in a cell twice as large (5 centres, in SiC, AlN, Si₃N₄ and HfO₂), by up to 3% with a higher cutoff and finer grids (9 centres), and by under 1% when relaxed further (10). In the first two of those tests, weaker couplings changed by up to 11% and 6%. All of those were at the Γ point. For five more centres in smaller cells of InGaZnO₄, In₂O₃ and ZnO, three of them at a mean-value point, the higher cutoff and finer grids changed none by over 4%. In narrower gaps the spin reaches further, and the errors are larger: for Se⁺ in Si, in PBEsol, 512 sites on a mesh changed the nearest Si's coupling by about 20%, and a weaker one by over a factor of two. Each PAW file was tested on a few small radicals or free ions, against all-electron X2C in PySCF in the same functional, with the coupling's operator by our own code. Each isotope below has VASP's error in a for the worst test with s-like spin, and for the worst with pure p or d spin, whose a comes from polarisation alone, where there was such a test. Those errors are percentages of the all-electron HSE06 value, and a positive one lies on the side away from zero. With p or d spin, much of r²SCAN's and PBEsol's difference from HSE06 in a is this error in the core's treatment, so b and the atoms' spins compare the functionals more fairly. The field gradients weren't tested in that way. Quadrupole couplings of B, Zn, Ga, Ge and In may be somewhat off. Searching 61 defects again, with three times the random moves, found a lower state at 7 of their 183 stable charges (4%).", "definitions": "Couplings are for H = S·A·I, with the state's whole spin S, and include the sign of the isotope's magnetic moment. The isotropic part a is the contact term. The axial part b is half of the dipolar principal value of largest size, so an axial tensor has a + 2b along its axis and a − b across it. At g = 2, 28.0 MHz splits a line by 1 mT. Vzz is the electric field gradient's principal value of largest size, and η is |Vxx − Vyy|/|Vzz|. In the methods other than HSE06, b and Vzz are from the principal values whose axes lie nearest to HSE06's. An atom's spin is the net spin, in electrons, of all the space that is nearer to it than to any other atom, so a vacancy's is shared among its neighbours. The parts by angular momentum are those within its PAW sphere, which misses much of a diffuse orbital and can take in some of a neighbour's. Places are in Å from the defect's middle. They and the axes are in the Cartesian frame of the primitive cell below. A small v is a vacancy.", "notes": ["In the search this charge was never the lowest, at any Fermi level in the gap, so it would be seen only out of equilibrium, as after light or irradiation."], "structure_in_HSE06": {"in_words": "One C lies on a 4-fold site of O, with 4 Hf at 2.18 to 2.24 Å, 4 O at 2.57 to 2.75 Å and 1 F at 2.63 Å. One F lies on a 3-fold site of O, with 3 Hf at 2.10 to 2.34 Å, 3 O at 2.53 to 2.70 Å and 1 C at 2.63 Å. Those two atoms are 2.63 Å apart.", "atoms_as_element_x_y_z_spin": ["C 1.21 0.21 0.46 0.68", "F -1.21 -0.21 -0.46 0.00", "Hf -2.89 -1.44 -0.72 0.00", "Hf 1.93 1.66 1.92 0.00", "Hf -0.29 -0.94 1.56 0.03", "Hf 0.22 1.28 -1.23 0.07", "Hf 2.34 -1.32 -0.74 0.03", "O -2.03 -2.01 1.12 0.00", "O 0.79 2.73 0.25 0.06", "O -1.58 2.28 -1.41 0.00", "O -0.63 0.52 -3.00 0.01", "O 0.77 -2.49 0.28 0.04", "O 0.81 0.09 3.18 0.01", "O 1.74 0.11 -2.23 0.00", "O -3.43 0.08 -2.11 0.00", "O -1.50 0.55 2.20 0.01", "O -1.58 -2.82 -1.44 0.00", "O -3.85 0.17 0.50 0.00", "O 3.09 -2.01 1.17 0.02"]}, "spin_on_all_atoms_by_element": {"HSE06": {"C": 0.68, "F": 0.0, "Hf": 0.14, "O": 0.18}, "DD-PBE0": {"C": 0.68, "F": 0.0, "Hf": 0.14, "O": 0.18}, "r²SCAN": {"C": 0.67, "F": 0.0, "Hf": 0.13, "O": 0.2}, "PBEsol": {"C": 0.62, "F": 0.0, "Hf": 0.14, "O": 0.24}}, "isotopes": {"¹³C": {"I": "1/2", "γ/2π_MHz/T": 10.708, "natural_abundance_percent": 1.07, "tests_on_radicals": {"with s-like spin": {"all_electron_a_in_HSE06_MHz": 288, "VASP's_error_percent": {"HSE06": 1, "r²SCAN": 9, "PBEsol": 5}}, "with pure p spin": {"all_electron_a_in_HSE06_MHz": 83.2, "VASP's_error_percent": {"HSE06": 5, "r²SCAN": 40, "PBEsol": 19}}, "VASP's_error_in_b_in_HSE06_percent": 3}}, "¹⁹F": {"I": "1/2", "γ/2π_MHz/T": 40.078, "natural_abundance_percent": 100.0, "tests_on_radicals": {"with s-like spin": {"all_electron_a_in_HSE06_MHz": 999, "VASP's_error_percent": {"HSE06": -1, "r²SCAN": 7, "PBEsol": 0}}, "with pure p spin": {"all_electron_a_in_HSE06_MHz": 153, "VASP's_error_percent": {"HSE06": 32, "r²SCAN": 205, "PBEsol": 59}}, "VASP's_error_in_b_in_HSE06_percent": 1}}, "¹⁷⁷Hf": {"I": "7/2", "γ/2π_MHz/T": 1.728, "Q_barn": 3.37, "natural_abundance_percent": 18.6, "tests_on_radicals": {"with pure d spin": "none", "with s-like spin": {"all_electron_a_in_HSE06_MHz": 511, "VASP's_error_percent": {"HSE06": 10, "r²SCAN": 10, "PBEsol": 12}}, "VASP's_error_in_b_in_HSE06_percent": -7}}, "¹⁷O": {"I": "5/2", "γ/2π_MHz/T": -5.774, "Q_barn": -0.0256, "natural_abundance_percent": 0.038, "tests_on_radicals": {"with s-like spin": {"all_electron_a_in_HSE06_MHz": -275, "VASP's_error_percent": {"HSE06": 3, "r²SCAN": 15, "PBEsol": 6}}, "with pure p spin": {"all_electron_a_in_HSE06_MHz": -58.8, "VASP's_error_percent": {"HSE06": 5, "r²SCAN": 69, "PBEsol": 19}}, "VASP's_error_in_b_in_HSE06_percent": 2}}}, "about_the_shells": "No symmetry was imposed on the runs. The approximate point group has those of the crystal's operations that keep the nearby atoms within 0.07 Å (0.2 Å in a flexible network, if its bonds match), and the main spins and their couplings within 15%, in HSE06 or on a mesh if one was run. Spins and tensors are averaged over it, since the supercell and its k-point often have less symmetry than the defect. Where they split like nuclei by more than that, the group found is too low. A shell is the nuclei of one element that lie about as far from the defect's middle and whose principal values match within about 5% of the largest, by symmetry or by chance. Its values are their mean, and its place, neighbours and axis are those of one of them. Only the defect's own atoms, those with the most spin and the most strongly coupled are given, and none that lies nearly as close to the defect's image in the next cell. The values are for one frozen structure, whose spin can be gathered on fewer atoms than ESR finds. A real centre that hops or tunnels between like distortions shows their average, and one on another of the host's sites may differ.", "approximate_point_group": "C1", "shells": [{"nucleus": "¹³C", "count": 1, "role": "the defect's own and the one with the most spin in HSE06", "place_Å": "1.21 0.21 0.46", "neighbours": "4 Hf at 2.18 to 2.24 Å", "spin_on_each_atom": {"HSE06": 0.683, "DD-PBE0": 0.679, "r²SCAN": 0.671, "PBEsol": 0.624}, "spin_in_its_sphere_in_HSE06": {"s": 0.014, "p": 0.335}, "isotropic_a_MHz": {"HSE06": 20.7, "DD-PBE0": 19.9, "r²SCAN": 70.7, "PBEsol": 27.6}, "core's_part_of_a_in_HSE06_MHz": -66.9, "axial_b_MHz": {"HSE06": 58.0, "DD-PBE0": 57.8, "r²SCAN": 59.1, "PBEsol": 52.5}, "principal_values_in_HSE06_MHz": [137, -37.4, -37.1], "axis_of_b_in_HSE06": "-0.29 0.91 -0.29"}, {"nucleus": "¹⁹F", "count": 1, "role": "the defect's own", "place_Å": "-1.21 -0.21 -0.46", "from_the_nearest_atom_with_the_most_spin_Å": 2.63, "neighbours": "3 Hf at 2.10 to 2.34 Å", "spin_on_each_atom": {"HSE06": 0.001, "DD-PBE0": 0.001, "r²SCAN": 0.001, "PBEsol": 0.001}, "spin_in_its_sphere_in_HSE06": {"p": 0.001}, "isotropic_a_MHz": {"HSE06": -7.46, "DD-PBE0": -7.54, "r²SCAN": -10.2, "PBEsol": -10.4}, "core's_part_of_a_in_HSE06_MHz": -1.16, "axial_b_MHz": {"HSE06": 5.14, "DD-PBE0": 5.09, "r²SCAN": 4.73, "PBEsol": 3.85}, "principal_values_in_HSE06_MHz": [-14.5, -10.7, 2.83], "axis_of_b_in_HSE06": "0.53 0.21 0.82"}, {"nucleus": "¹⁷⁷Hf", "count": 1, "place_Å": "0.22 1.28 -1.23", "from_the_nearest_atom_with_the_most_spin_Å": 2.23, "neighbours": "5 O at 2.07 to 2.17 Å, 1 F at 2.21 Å and 1 C at 2.23 Å", "spin_on_each_atom": {"HSE06": 0.066, "DD-PBE0": 0.065, "r²SCAN": 0.063, "PBEsol": 0.055}, "spin_in_its_sphere_in_HSE06": {"s": 0.003, "p": 0.007, "d": 0.056}, "isotropic_a_MHz": {"HSE06": 97.0, "DD-PBE0": 95.1, "r²SCAN": 88.0, "PBEsol": 66.9}, "axial_b_MHz": {"HSE06": 12.6, "DD-PBE0": 12.6, "r²SCAN": 12.0, "PBEsol": 11.3}, "principal_values_in_HSE06_MHz": [122, 85.3, 83.6], "axis_of_b_in_HSE06": "0.46 -0.39 0.80"}, {"nucleus": "¹⁷⁷Hf", "count": 1, "place_Å": "2.34 -1.32 -0.74", "from_the_nearest_atom_with_the_most_spin_Å": 2.24, "neighbours": "6 O at 2.06 to 2.25 Å and 1 C at 2.24 Å", "spin_on_each_atom": {"HSE06": 0.033, "DD-PBE0": 0.033, "r²SCAN": 0.03, "PBEsol": 0.03}, "spin_in_its_sphere_in_HSE06": {"s": 0.001, "p": 0.004, "d": 0.023}, "isotropic_a_MHz": {"HSE06": 60.9, "DD-PBE0": 60.1, "r²SCAN": 54.3, "PBEsol": 48.8}, "axial_b_MHz": {"HSE06": 7.49, "DD-PBE0": 7.5, "r²SCAN": 7.18, "PBEsol": 7.16}, "principal_values_in_HSE06_MHz": [75.8, 53.6, 53.1], "axis_of_b_in_HSE06": "-0.39 0.72 0.57"}, {"nucleus": "¹⁷O", "count": 1, "place_Å": "0.79 2.73 0.25", "from_the_nearest_atom_with_the_most_spin_Å": 2.57, "neighbours": "4 Hf at 2.15 to 2.29 Å", "spin_on_each_atom": {"HSE06": 0.065, "DD-PBE0": 0.066, "r²SCAN": 0.067, "PBEsol": 0.077}, "spin_in_its_sphere_in_HSE06": {"s": 0.003, "p": 0.048}, "isotropic_a_MHz": {"HSE06": -27.5, "DD-PBE0": -27.0, "r²SCAN": -31.2, "PBEsol": -22.7}, "core's_part_of_a_in_HSE06_MHz": 7.92, "axial_b_MHz": {"HSE06": -10.1, "DD-PBE0": -10.2, "r²SCAN": -10.6, "PBEsol": -11.5}, "principal_values_in_HSE06_MHz": [-47.7, -17.6, -17.2], "axis_of_b_in_HSE06": "-0.21 0.93 -0.29", "quadrupole_coupling_eQVzz/h_MHz": {"HSE06": -1.0, "DD-PBE0": -1.01, "r²SCAN": -0.98, "PBEsol": -1.2}, "η_in_HSE06": 0.42}, {"nucleus": "¹⁷⁷Hf", "count": 1, "place_Å": "-0.29 -0.94 1.56", "from_the_nearest_atom_with_the_most_spin_Å": 2.19, "neighbours": "5 O at 2.02 to 2.27 Å, 1 C at 2.19 Å and 1 F at 2.34 Å", "spin_on_each_atom": {"HSE06": 0.028, "DD-PBE0": 0.028, "r²SCAN": 0.027, "PBEsol": 0.032}, "spin_in_its_sphere_in_HSE06": {"s": 0.001, "p": 0.002, "d": 0.02}, "isotropic_a_MHz": {"HSE06": 28.6, "DD-PBE0": 28.9, "r²SCAN": 26.3, "PBEsol": 31.9}, "axial_b_MHz": {"HSE06": 4.98, "DD-PBE0": 5.02, "r²SCAN": 5.06, "PBEsol": 5.18}, "principal_values_in_HSE06_MHz": [38.6, 24.5, 22.7], "axis_of_b_in_HSE06": "0.95 0.19 -0.24"}, {"nucleus": "¹⁷O", "count": 1, "place_Å": "0.77 -2.49 0.28", "from_the_nearest_atom_with_the_most_spin_Å": 2.75, "neighbours": "4 Hf at 2.13 to 2.27 Å", "spin_on_each_atom": {"HSE06": 0.036, "DD-PBE0": 0.037, "r²SCAN": 0.039, "PBEsol": 0.046}, "spin_in_its_sphere_in_HSE06": {"s": 0.002, "p": 0.026}, "isotropic_a_MHz": {"HSE06": -12.9, "DD-PBE0": -12.7, "r²SCAN": -15.4, "PBEsol": -11.0}, "core's_part_of_a_in_HSE06_MHz": 4.28, "axial_b_MHz": {"HSE06": -5.63, "DD-PBE0": -5.72, "r²SCAN": -6.27, "PBEsol": -6.88}, "principal_values_in_HSE06_MHz": [-24.2, -7.43, -7.18], "axis_of_b_in_HSE06": "0.20 0.97 0.15", "quadrupole_coupling_eQVzz/h_MHz": {"HSE06": -0.66, "DD-PBE0": -0.65, "r²SCAN": -0.62, "PBEsol": -0.6}, "η_in_HSE06": 0.92}, {"nucleus": "¹⁷O", "count": 1, "place_Å": "3.09 -2.01 1.17", "from_the_nearest_atom_with_the_most_spin_Å": 2.99, "neighbours": "3 Hf at 2.04 to 2.16 Å", "spin_on_each_atom": {"HSE06": 0.024, "DD-PBE0": 0.024, "r²SCAN": 0.025, "PBEsol": 0.027}, "spin_in_its_sphere_in_HSE06": {"s": 0.001, "p": 0.016}, "isotropic_a_MHz": {"HSE06": -5.51, "DD-PBE0": -5.35, "r²SCAN": -6.73, "PBEsol": -3.81}, "core's_part_of_a_in_HSE06_MHz": 2.72, "axial_b_MHz": {"HSE06": -3.52, "DD-PBE0": -3.56, "r²SCAN": -3.8, "PBEsol": -3.82}, "principal_values_in_HSE06_MHz": [-12.5, -2.1, -1.9], "axis_of_b_in_HSE06": "-0.61 0.78 0.11", "quadrupole_coupling_eQVzz/h_MHz": {"HSE06": -0.72, "DD-PBE0": -0.69, "r²SCAN": -0.59, "PBEsol": -0.57}, "η_in_HSE06": 0.59}], "agreement_between_methods": {"about": "Each is against HSE06. The overlap is 1 − Σ|s − s′|/Σ(|s| + |s′|) over all atoms, and is 1 where their spins are the same. The counts and the mean are over the shells above that have a principal value of 5 MHz or more in HSE06, and the mean is of the changes' sizes, in the principal value whose axis lies nearest to that of HSE06's largest. DD-PBE0 has nearly HSE06's share of exact exchange in this host, so their agreement is little test.", "DD-PBE0": {"overlap_of_the_atoms'_spins": 1.0, "shells_with_the_same_sign_of_a": "8 of 8", "same_strongest_shell": true, "mean_change_in_the_largest_principal_value_percent": 1}, "r²SCAN": {"overlap_of_the_atoms'_spins": 0.98, "shells_with_the_same_sign_of_a": "8 of 8", "same_strongest_shell": true, "mean_change_in_the_largest_principal_value_percent": 15}, "PBEsol": {"overlap_of_the_atoms'_spins": 0.93, "shells_with_the_same_sign_of_a": "8 of 8", "same_strongest_shell": true, "mean_change_in_the_largest_principal_value_percent": 10}}, "host_crystal": {"space_group": "P2_1/c", "primitive_cell_Å": ["5.1136 0.0000 -0.0068", "0.0000 5.1816 0.0000", "-0.8647 0.0000 5.2237"], "supercell_matrix": [[-1, 2, -1], [1, 2, 1], [2, -1, -1]], "nearest_image_Å": 12.4}, "run_times": ["a rough start in PBEsol or PBEsol+U, an HSE06 relaxation, and the couplings in HSE06 and then in the three other methods, in VASP (144 atoms): 6,342 s on 16 vCPUs (Intel Xeon)."]}